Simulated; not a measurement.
{"material": "amorphous Ta₅₀Ir₅₀", "nominal_atomic_percent": {"Ir": 50, "Ta": 50}, "how_its_cells_were_made": "The learned potential PET-MAD-S 1.6 cooled 6 melts of about 100 atoms (starting temperature 2700 to 3200 K) at 21 to 25 K/ps, with its pressure corrected to DFT's, to 45% of their starting temperature, and then to 300 K in a few ps. VASP, in r²SCAN at one k-point, without spin, then relaxed each glass's atoms and volume at 0 K. So fast a quench leaves more disorder than a real glass has, and the composition may really crystallise or unmix.", "cell": "Number 5 of 6. One cell's values scatter about the glass's.", "atoms_in_the_cell": {"Ir": 50, "Ta": 50}, "structure": {"method": "A learned potential's quench, relaxed in r²SCAN by VASP.", "cubic_cell_side_angstrom": 11.869, "positions_angstrom": {"Ir": [[1.39, 1.93, 5.91], [7.24, 3.45, 0.86], [6.65, 11.34, 1.7], [3.54, 3.23, 9.01], [8.64, 6.74, 3.88], [3.74, 4.39, 4.28], [6.44, 8.04, 5.06], [11.18, 7.48, 4.59], [5.15, 3.38, 6.44], [3.88, 5.92, 11.3], [3.09, 9.79, 7.48], [6.58, 0.4, 4.24], [8.44, 1.96, 10.54], [0.86, 11.57, 7.98], [0.36, 4.77, 0.59], [8.57, 6.06, 1.11], [0.23, 10.37, 1.58], [4.41, 1.17, 10.5], [0.01, 8.83, 6.9], [11.42, 8.65, 11.42], [2.96, 10.98, 9.8], [9.89, 3.47, 1.03], [8.97, 3.04, 7.97], [5.21, 9.41, 2.9], [3.42, 2.6, 2.3], [5.39, 3.78, 10.94], [1.97, 5.58, 9.09], [9.0, 9.36, 4.4], [5.8, 0.69, 6.74], [6.12, 9.0, 10.45], [9.98, 10.6, 9.97], [8.69, 8.62, 11.45], [11.86, 3.57, 8.0], [9.84, 5.55, 8.7], [4.63, 6.06, 6.26], [0.02, 4.21, 5.35], [10.11, 2.71, 3.96], [0.43, 2.18, 0.33], [10.72, 1.11, 9.03], [2.49, 5.47, 2.08], [6.0, 2.96, 3.45], [9.39, 10.93, 1.81], [6.24, 6.84, 2.53], [7.89, 9.66, 8.56], [2.14, 9.45, 0.03], [7.56, 7.06, 9.2], [4.3, 0.03, 2.74], [1.71, 0.62, 3.35], [1.83, 8.6, 4.9], [0.5, 11.52, 10.79]], "Ta": [[6.41, 6.65, 11.57], [4.58, 10.44, 5.4], [0.99, 7.68, 2.19], [10.45, 6.25, 11.37], [1.42, 1.86, 9.59], [0.97, 3.23, 3.02], [1.82, 11.19, 5.6], [11.02, 5.41, 2.83], [8.31, 4.28, 3.08], [1.64, 5.93, 4.67], [7.64, 2.48, 5.65], [8.96, 7.63, 6.42], [9.11, 0.05, 4.56], [1.5, 6.78, 11.3], [10.18, 10.7, 7.12], [7.64, 8.91, 1.94], [5.67, 8.12, 7.61], [3.75, 8.3, 9.91], [10.21, 0.63, 11.77], [10.18, 8.22, 2.01], [2.68, 7.27, 7.28], [2.63, 9.98, 2.75], [6.48, 5.25, 4.77], [10.07, 8.14, 9.03], [10.77, 3.48, 10.34], [7.26, 10.31, 6.19], [4.68, 10.59, 0.05], [5.36, 1.67, 0.86], [2.4, 0.49, 0.62], [11.5, 10.15, 4.07], [3.99, 7.32, 4.02], [3.9, 1.64, 4.79], [8.18, 1.47, 2.17], [10.67, 1.73, 6.38], [5.37, 10.97, 8.75], [4.0, 7.83, 1.14], [7.6, 11.18, 11.15], [2.52, 4.11, 6.81], [11.86, 6.21, 7.28], [3.35, 0.98, 7.59], [0.95, 9.21, 9.29], [5.01, 4.79, 1.77], [7.95, 4.55, 10.43], [6.15, 2.44, 8.76], [11.19, 0.88, 2.58], [8.21, 0.5, 8.21], [4.84, 5.55, 8.85], [9.45, 4.86, 5.81], [2.83, 3.46, 11.76], [7.25, 5.08, 7.49]]}}, "density": {"method": "The volume that VASP's r²SCAN gave after the learned potential's quench.", "known_error": "Against 31 measured amorphous metals it was 3% high on average, and its root-mean-square error in a change was 9%.", "g_per_cm3": 18.5}, "resistivity": {"method": "Calculated by the Kubo–Greenwood formula, in r²SCAN without spin, by our plane-wave PAW DFT code, at 500 eV on a shifted 3×3×3 mesh. The formula's delta function is broadened to a half-width of 0.1 eV at 1/e of its height. The conductivity is averaged over the axes. The structure is VASP's relaxed one, with no thermal motion, so the temperature enters only by the Fermi function. Spin–orbit coupling, localisation beyond the cell, and a real sample's impurities, voids and surfaces are left out.", "known_error": "It narrowly missed our bar on 93 measured amorphous metals with under 40% of Mn, Fe and Co. It was about 10% low on average, and the root-mean-square error of the logarithm was 26% (32% among films), against 53% for one constant. By a split made afterwards, the 71 that are based on transition metals give 21% against 28%, with 83% of clearly different pairs in the right order, where our bar is 85%. All ten that measure over 300 µΩ cm came out at 0.4 to 0.7 of that. Only one of the 93 held nitrogen, and none was a boride or phosphide of an early transition metal.", "at_300_k_microohm_cm": 191.0, "at_other_broadenings_microohm_cm": {"0.05 eV": 197.0, "0.2 eV": 192.0, "0.4 eV": 179.0}, "notes_on_the_results": {"cautions": ["Among the checked alloys that were calculated at 100 to 200 µΩ cm, one constant did as well as this method (22%), so a small difference from another such alloy may not be real."]}}, "density_of_states": {"method": "Our sums over the same levels, in r²SCAN without spin, by our plane-wave PAW DFT code, each broadened by exp(−x²/s²) with s = 0.15 eV, and counting both spins.", "known_error": "It wasn't checked against measurements. A measured Sommerfeld coefficient is larger than the bare one, by the electrons' coupling to vibrations and spins.", "at_the_fermi_level_per_ev_and_atom": 0.64}, "run_times": ["r²SCAN ground state and Kubo–Greenwood sums in our DFT code (100 atoms): 373 s on 16 vCPUs (AMD EPYC)."]}